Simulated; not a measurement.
{"formula": "TaB2", "space_group": "P6/mmm", "property": "relaxed structure and ground state", "method": {"name": "r²SCAN+rVV10", "program": "dft", "spin_orbit_shift_from": {"band gap": "r²SCAN+rVV10+SOC", "formation energy": "r²SCAN+rVV10+SOC"}, "in_general": "The crystal is relaxed with density functional theory in a plane-wave PAW code, using r²SCAN+rVV10, with spin. That is r²SCAN, a meta-GGA functional, with the nonlocal rVV10 term for dispersion forces. DFT starts from a learned potential's guess (PET-MAD or PET-OMat) where that lies near the starting structure, and from the starting structure too where the guess goes far. A few collinear magnetic orders are tried wherever a moment survives, and the relaxation keeps the starting symmetry unless such an order lowers it. All this is at 0 K, for perfectly ordered crystals, without zero-point energy, spin–orbit coupling or a Hubbard U."}, "structure": {"cell": {"a": 3.087, "c": 3.298}, "sites": [["Ta", "1a", 0, 0, 0], ["B", "2d", "1/3", "2/3", 0.5]], "relaxed_in": "r²SCAN+rVV10", "starting_structure": "a measured one from the Crystallography Open Database", "before_relaxation": {"space_group": "P6/mmm", "cell": {"a": 3.098, "c": 3.24}, "sites": [["Ta", "1a", 0, 0, 0], ["B", "2d", "1/3", "2/3", 0.5]]}}, "values": {"volume_Å3_per_atom": 9.07, "density_g_per_cm3": 12.36, "formation_energy_eV_per_atom": -0.698, "cohesive_energy_eV_per_atom": 7.68, "band_gap_eV": 0.0, "formation_energy_with_spin_orbit_eV_per_atom": -0.691, "band_gap_with_spin_orbit_eV": 0.0, "magnetic_order": "none"}, "measured": ["Measured at an unlisted temperature: a = 3.098 Å and c = 3.240 Å (Rieger et al., Monatshefte für Chemie - Chemical Monthly, 1965; COD 1510838). The relaxed volume is 1.1% larger."], "notes_on_the_results": {"notes": ["Relaxed TaB₂: space group P6/mmm, 3 atoms in the primitive cell, 9.07 Å³ per atom, 12.36 g/cm³", "Neighbours: Ta has 12 B at 2.43 Å and 8 Ta (6 at 3.09 and 2 at 3.30 Å). B has 3 B at 1.78 Å and 6 Ta at 2.43 Å.", "Formation energy: −0.698 eV per atom, from bcc Ta (space group Im-3m) and α-rhombohedral B (space group R-3m).", "Cohesive energy: 7.68 eV per atom, from free atoms. The elements' own are Ta 8.34, B 6.30. The calculated values leave out spin–orbit coupling.", "Magnetism: no moments. No lower state came from starting with parallel spins.", "Band gap (r²SCAN+rVV10): none, so it is a metal. The density of states at the Fermi level, averaged over about 0.1 eV, is 0.31 per eV per atom.", "In r²SCAN+rVV10 it is a metal with spin–orbit coupling and without it. The coupling hardly changes the density of states at the Fermi level.", "In r²SCAN+rVV10 the coupling raises the formation energy by 0.007 eV per atom, to −0.691."]}, "run_times": {"this_calculation": ["r²SCAN+rVV10 single point, 4 runs (3 atoms): from 2 s to 6 s (both of those: 1,584 k-points, spin-polarised, light settings) on 4 vCPUs (Intel Xeon), summing to 17 s.", "r²SCAN+rVV10 relaxation (3 atoms, 1,584 k-points, 4 steps): 5 s on 4 vCPUs (Intel Xeon).", "r²SCAN+rVV10 relaxation (3 atoms, 9,680 k-points, 5 steps): 9 s on 16 vCPUs (Intel Xeon).", "r²SCAN+rVV10 single point with band energies (3 atoms, 2,028 k-points, bands at 540 k-points): 3 s on 4 vCPUs (Intel Xeon).", "r²SCAN+rVV10 single point with density of states (3 atoms, 6,137 k-points): 5 s on 4 vCPUs (Intel Xeon).", "r²SCAN+rVV10+SOC single point with density of states (3 atoms, 6,137 k-points): 7 s on 16 vCPUs (Intel Xeon).", "Together these used 6.3 vCPU-minutes."]}}